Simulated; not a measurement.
{"formula": "NH6AsO4", "space_group": "I-42d", "property": "band gap", "method": {"name": "HSE06, without phonons or spin–orbit coupling, but for the values that name the coupling", "program": "dft"}, "notes": ["HSE06's band edges were sought on its k-mesh, at points where the ground state's bands lie at or near their edges, and where its own levels pointed to a narrower gap. So a place that symmetry doesn't fix is usually taken from those bands, and is only rough.", "Coordinates of k are in the reciprocal axes of the conventional cell."], "caution": "The crystal's structure or ground state is in some doubt; see the notes after the results.", "values": {"band_gap_eV": 6.33, "gap_type": "indirect", "valence_top_at": "near k = (0.37, 0.38, 0.01)", "conduction_bottom_at": "Γ", "least_direct_gap_eV": 6.45, "least_direct_gap_at": "Γ", "band_gap_with_spin_orbit_eV": 6.32}, "structure": {"cell": {"a": 7.583, "c": 7.798}, "sites": [["N", "4a", 0, 0, 0], ["H", "8d", 0.3451, 0.25, 0.125], ["H", "16e", 0.0194, 0.6104, 0.3245], ["As", "4b", 0, 0, 0.5], ["O", "16e", 0.0916, 0.6604, 0.8718]], "relaxed_in": "r²SCAN", "starting_structure": "a calculated one from the Materials Project"}, "ground_state": {"method": "r²SCAN", "program": "dft", "energy_above_hull_meV_per_atom": 34, "band_gap_eV": 5.08, "magnetic_order": "none"}, "notes_on_the_results": {"notes": ["The gap with spin–orbit coupling is HSE06's, less the 0.01 eV that the coupling takes from the gap in r²SCAN on this structure.", "The remaining notes are on the crystal's structure and ground state.", "Learned potentials relaxed some other structures of this formula and put them higher, and DFT didn't calculate them, so one may still be lower."], "on_the_method": {"known_error": "In our tests on 19 crystals other than halides to which it gave over 6 eV, HSE06 missed the measured gap, mostly an edge of absorption, by 0.65 eV on average, and was usually too narrow."}}, "run_times": {"this_property": ["HSE06 single point with band energies (24 atoms, 3×3×3 k-mesh, bands at 5 k-points): 25 s on 16 vCPUs (AMD EPYC).", "r²SCAN+SOC single point with band energies (24 atoms, 45 k-points, with a search for the band edges over many further k-points): 27 s on 16 vCPUs (AMD EPYC).", "Together these used 14 vCPU-minutes.", "Of these, the runs added for a study of the band edges with spin–orbit coupling (methods run: r²SCAN+SOC) used 7.2 vCPU-minutes.", "A calculation may also rest on runs that weren't added for it."]}}